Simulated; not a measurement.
{"formula": "Ba3Al3As5", "space_group": "R-3c", "property": "point defect", "of": {"defect": "As vacancy", "site": ["As", "18e", 0.6306, 0, 0.25]}, "method": {"name": "HSE06 supercell at one k-point, with the atoms held where r²SCAN+rVV10 left them after a search in PBEsol, and corrected for its size", "program": "VASP 6.6.1, with our DFT code for the band gap and the permittivities, and pydefect 0.10.1 for the correction", "known_error": "Seven anion vacancies' levels were 0.5 eV from measured ones on average."}, "notes": ["The remaining notes are on the crystal's structure and ground state.", "The gap in r²SCAN+rVV10 is typically 20 to 30% too narrow, by our tests."], "caution": "Some of these results are doubtful; see the notes after them.", "structure": {"cell": {"a": 14.969, "c": 29.713}, "sites": [["Ba", "6a", 0, 0, 0.25], ["Ba", "12c", 0, 0, 0.1017], ["Ba", "36f", 0.0243, 0.472, 0.3272], ["Al", "18e", 0.271, 0, 0.25], ["Al", "36f", 0.0315, 0.4767, 0.0489], ["As", "18e", 0.6306, 0, 0.25], ["As", "36f", 0.0393, 0.2237, 0.9313], ["As", "36f", 0.0633, 0.1988, 0.3117]], "relaxed_in": "r²SCAN+rVV10", "starting_structure": "a measured one from the Crystallography Open Database"}, "values": {"host_band_gap_eV": 1.95, "stable_charges": [3, 1, 0, -1], "further_charges_may_be_stable": true, "transition_levels": [{"charges": "+3/+1", "above_valence_band_eV": 0.07, "below_conduction_band_eV": 1.87}, {"charges": "+1/0", "above_valence_band_eV": 1.43, "below_conduction_band_eV": 0.52}, {"charges": "0/-1", "above_valence_band_eV": 1.53, "below_conduction_band_eV": 0.42}]}, "ground_state": {"method": "r²SCAN+rVV10", "program": "our DFT code", "energy_above_hull_meV_per_atom": 0, "magnetic_order": "none"}, "notes_on_the_results": {"notes": ["Charges from +3 to −1 were calculated, in a supercell of 66 atoms whose images lie 13.1 Å apart. There, at one mean-value k-point, away from Γ, VASP relaxed 15 defect structures with PBEsol, and then, with r²SCAN+rVV10, the best at each charge that the defect held. A relaxation stops, often at its first step in the second functional, once it is predicted to gain under 4 meV more in the first or 8 meV in the second, and that gain is counted. One that runs out of steps may have up to 50 meV left. The size correction (after Kumagai and Oba) uses a static permittivity of 16.1. Of three sites it is on the one that is lowest at a charge of +3, by 0.18 and 0.88 eV in PBEsol. Its other charges were started only there, and on another site its levels may differ.", "VASP then ran HSE06 on five of the defect's structures and on the perfect cell, with the atoms held. Those are the states that were stable in r²SCAN or might become so, and the hybrid hasn't tested any other charge. The valence-band top is the perfect cell's highest level, moved by r²SCAN's step from its k-point to the true top, and the gap of 1.9 eV is HSE06's by our DFT code.", "As the Fermi level rises through the gap, the defect's charge seems to go from +3 to +1, then 0, then −1. (+3/+1) lies 0.07 eV above the valence-band top and 1.87 eV below the conduction-band bottom. It takes more than one electron at once, but there the charge +2 lies 0.06 eV higher, so near that a negative U isn't shown. (+1/0) lies 1.43 eV above the valence-band top and 0.52 eV below the conduction-band bottom. (0/−1) lies 1.53 eV above the valence-band top and 0.42 eV below the conduction-band bottom.", "Counting from the valence-band top, the study from r²SCAN+rVV10's energies, in the same gap, has (+3/+2) at 0.03 eV; (+2/+1) at 0.05 eV; (+1/0) at 1.37 eV; (0/−1) at 1.55 eV.", "At a charge of +3, its 2 nearest Al (at first 2.41 Å away) move about 0.4 Å outwards. At a charge of +1, its 2 nearest Al (at first 2.41 Å away) move about 0.35 Å inwards. At a charge of 0, with one unpaired electron and 63% of the atoms' spin on two Al and two As, its 2 nearest Al (at first 2.41 Å away) move about 0.4 Å inwards. At a charge of −1, its 2 nearest Al (at first 2.41 Å away) move by 0.3 to 0.6 Å inwards.", "That near the valence-band top, and at so high a charge, (+3/+1) may not lie in the gap at all, given the error of the correction for the cell's size.", "The study in r²SCAN has these doubts, which the hybrid hasn't tested. With the Fermi level at the conduction-band bottom, Al on As's site and a distant vacancy of Al together cost 2.0 eV less, so there this vacancy may turn into such a pair. A separate search, for the crystal's doping limits, found this defect lower, with a formation energy at the valence-band top of 5.03 eV at a charge of −2, 6.75 eV at −3 and 8.66 eV at −4, though perhaps on another site. So a stable charge or a level may be missing or wrong here.", "The charge 0 is stable by only 0.05 eV, which is within this method's error, so it may not be stable at all."]}, "run_times": {"this_property": ["Our DFT code, r²SCAN single point, 2 runs (66 atoms): 17 s (9 k-points) and 25 s (3×3×3 k-mesh) on 16 vCPUs (AMD EPYC).", "Our DFT code, r²SCAN single point with band energies, 3 runs (66 atoms): from 31 s (16 k-points, bands at 4 k-points) to 75 s (9 k-points, bands at 25 k-points) on 16 vCPUs (AMD EPYC), summing to 2.9 min.", "Our DFT code, HSE06 single point (66 atoms, 4 k-points): 9.6 min on 32 vCPUs (AMD EPYC).", "Our DFT code, r²SCAN DFPT Γ-point phonons, permittivity and Born charges with their ground state (66 atoms, 2×2×2 k-mesh, further k-points of its own for the field's response): 7.6 min on 16 vCPUs (AMD EPYC).", "pydefect, finite-size charge corrections, 20 runs: 2 to 4 s each on 4 vCPUs (Intel Xeon), summing to 63 s.", "Its runs, timed or not, include those on the perfect crystal, and the semilocal search for the defect's structures."]}}